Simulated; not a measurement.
{"material": "amorphous SiO₂/largely crystalline HfO₂ with an oxide layer of 50% Sc and 50% V", "family": "dipole layers between amorphous silica and largely crystalline hafnia", "design": {"dopant": "Sc", "codopant": "V", "share": 50}, "added_cations_1e14_per_cm2": {"Sc": 3.63, "V": 3.63}, "method": "Learned potentials made this structure. NEP89 quenched the two films, and PET-MAD relaxed them, and then, with every mass set to 25 u, melted the middle of the stack at 5000 K, held it at 3200 K for 4.5 ps, cooled it to 1400 K in 9 ps and then to 100 K, and relaxed it. r²SCAN at 500 eV (PAW, Γ point, dipole correction) then relaxed it for up to 12 steps, towards 0.12 eV/Å. Atoms tagged 0 stayed where the potentials put them, and those tagged 2 moved as one body. The undoped stacks' and crystalline oxides' values were calculated beforehand in the DFT code, with the same PAW files. A threshold shift is the vacuum step of a blank, which is the same stack with a layer of HfO₂, less this stack's.", "check_against_measurements": "This method missed its check: for six elements, differences between mean shifts were 0.32 V off, where 0.25 was allowed and predicting no change gives 0.44. That supports a large change's direction, and not its size. The other quantities are unchecked. Measured with Sc alone, in other stacks: −0.05 V for a whole film of its oxide, with fixed charge taken out (Adachi et al., ECS Transactions 11(4), 157, 2007). No measured shift was compared for V.", "limits": "There is no silicon channel, gate metal or fixed charge, and the layer was put at the interface by hand. The potentials have no explicit long-range electrostatics. PET-MAD's energies favour large dipoles more than r²SCAN's do, so it probably exaggerates differences between layers. The slab's free faces can set its gap. The melt's height is fixed by an assumed volume for each oxide, which the added thickness mostly repeats.", "note": "This is one small glass. Its step scatters from glass to glass by 0.6 to 1.2 V, depending on the layer, so only the mean of many is a prediction. A state's shares are as the DFT code divides it among the atoms, and another division would give other shares.", "zero_of_the_shifts": "The blank only adds HfO₂ to HfO₂, which should shift nothing, yet its vacuum step lies 0.26 ± 0.05 V from that of the stack with no layer, for an unknown cause. So the zero of these shifts is unsure by about that much, and those from the blank were mostly more negative than the measured ones. This layer's mean shift is negative from the blank and positive from the stack with no layer, so the calculation doesn't show which way it moves a threshold.", "threshold_shift_of_all_cells_V": {"mean": -0.174, "standard_error": 0.071, "cells": 126, "mean_from_the_stack_with_no_layer": 0.092}, "r2SCAN": {"vacuum_step_hafnia_less_silica_eV": -1.508, "slab_gap_eV": 1.473, "highest_filled_state_shares": {"O": 0.94, "Si": 0.03, "Hf": 0.0, "Sc": 0.02, "V": 0.0}, "lowest_empty_state_shares": {"O": 0.26, "Si": 0.0, "Hf": 0.05, "Sc": 0.0, "V": 0.69}, "threshold_shift_V": -0.119, "largest_force_left_eV_per_angstrom": 0.074, "dopants": {"Sc": {"effective_coordination_number": 5.01, "oxygen_bond_angstrom": 2.104, "share_of_its_oxygens_on_Si": 0.45, "share_of_its_oxygens_on_Hf": 0.5}, "V": {"effective_coordination_number": 4.04, "oxygen_bond_angstrom": 1.729, "share_of_its_oxygens_on_Si": 0.12, "share_of_its_oxygens_on_Hf": 0.71}}, "Si_O_Si_bridges": 44, "oxygens_on_one_Si": 8, "O_O_bonds": 0}, "structure_from_the_learned_potentials": {"cell_angstrom": [10.5, 10.5, 30.0], "elements": "O O O Si O Si Si Si O O O O O O Si O Si Si O O O O O O Si O Si O O Si Si Si O Si O O O Si Si O O O O O O O O Si O O O Si O Si O O O O O O Si O Si O Si O Si O Si O Si O O O O O O O Hf O O O O O O Hf Hf Hf O Hf O Hf O O Hf O O O O O O O O O O Hf O O Hf O O O O Hf O Hf Hf O O O O Hf O Hf O O Hf O O O Hf Hf O O Hf Hf Hf Hf O Hf Hf O O Hf O Sc O O V Sc O Sc O O O V O O V Sc O O O V O O O O", "tags": "101000111111111001111000110001010101111100111011101011100000001001110000112112112122122211111222121211211222112211112222212112211111212222212221111111111111111111111111", "positions_angstrom": [[3.173, 8.442, 10.672], [4.009, 0.845, 6.066], [1.382, 1.279, 13.312], [4.506, 9.771, 6.181], [3.148, 3.468, 6.533], [2.521, 4.906, 7.13], [3.779, 4.677, 9.936], [9.099, 2.964, 9.564], [1.647, 9.242, 12.587], [9.824, 5.101, 11.421], [9.527, 3.103, 13.12], [8.796, 9.09, 10.384], [2.845, 5.603, 10.865], [7.224, 0.353, 11.952], [6.101, 1.49, 12.303], [4.399, 2.02, 8.426], [7.486, 9.611, 6.372], [4.288, 1.857, 10.044], [4.66, 1.584, 13.075], [3.491, 0.551, 10.6], [4.693, 9.47, 12.57], [7.993, 0.663, 6.231], [10.472, 0.589, 6.615], [8.596, 8.468, 5.958], [4.229, 9.646, 11.066], [7.6, 6.198, 10.385], [9.773, 7.464, 6.514], [3.448, 8.718, 5.47], [9.188, 4.302, 8.643], [0.629, 10.368, 13.285], [3.411, 1.947, 7.128], [8.207, 4.999, 11.226], [0.634, 7.739, 5.624], [10.442, 3.66, 11.895], [2.069, 1.305, 7.786], [9.719, 10.319, 12.503], [1.874, 6.838, 12.679], [8.33, 9.643, 11.921], [2.449, 5.31, 12.379], [7.951, 3.484, 10.604], [2.666, 6.396, 6.422], [0.243, 10.16, 9.011], [5.454, 6.92, 11.787], [3.406, 3.179, 10.45], [1.426, 4.008, 12.46], [9.349, 5.873, 6.441], [5.58, 9.715, 10.132], [1.836, 8.064, 11.486], [0.607, 7.89, 10.482], [8.902, 1.745, 8.509], [5.718, 1.987, 10.779], [9.834, 4.478, 7.154], [5.343, 4.98, 10.07], [8.028, 3.535, 13.569], [10.394, 2.715, 10.558], [1.863, 9.152, 7.31], [10.144, 7.732, 8.091], [6.03, 9.548, 5.599], [9.42, 3.087, 6.349], [0.948, 4.583, 7.303], [9.185, 1.55, 6.909], [3.348, 5.159, 8.487], [5.982, 6.455, 10.372], [7.209, 9.273, 7.935], [2.166, 7.961, 6.195], [6.959, 2.413, 13.344], [10.113, 8.713, 9.474], [7.598, 4.897, 12.748], [1.078, 0.036, 7.671], [4.611, 9.432, 7.778], [5.838, 8.989, 8.733], [5.655, 7.423, 9.121], [0.477, 2.977, 18.724], [5.716, 7.701, 20.832], [1.642, 4.32, 24.478], [3.007, 0.988, 20.442], [10.472, 9.628, 18.398], [4.081, 0.811, 24.528], [1.729, 2.407, 20.37], [3.296, 6.756, 19.569], [1.677, 2.573, 22.521], [2.895, 4.272, 20.37], [1.641, 0.82, 24.474], [6.894, 7.814, 24.479], [0.339, 0.904, 20.888], [5.519, 4.314, 23.005], [0.27, 4.316, 23.003], [8.187, 6.063, 24.103], [0.359, 4.424, 20.883], [7.221, 6.302, 20.433], [2.849, 3.211, 15.389], [4.797, 7.699, 18.783], [8.769, 6.579, 16.741], [4.084, 4.313, 24.529], [5.518, 0.812, 23.006], [9.331, 0.816, 24.53], [4.125, 7.118, 14.568], [1.679, 9.564, 22.52], [0.517, 7.802, 20.854], [9.334, 4.315, 24.528], [0.706, 5.751, 18.641], [5.712, 0.867, 20.868], [9.65, 2.567, 22.713], [8.129, 0.427, 20.058], [5.895, 5.968, 18.912], [8.185, 9.562, 24.104], [9.655, 9.568, 22.715], [4.402, 2.562, 22.715], [6.978, 2.394, 20.459], [6.06, 4.299, 20.83], [6.929, 6.065, 22.519], [9.653, 6.065, 22.709], [3.238, 9.807, 14.95], [3.636, 5.344, 15.32], [8.264, 8.106, 20.487], [0.347, 6.107, 16.727], [8.184, 2.564, 24.105], [4.403, 9.562, 22.712], [6.93, 9.559, 22.522], [6.893, 4.317, 24.475], [1.643, 7.813, 24.472], [1.59, 2.7, 16.872], [1.68, 6.061, 22.516], [1.633, 6.198, 20.386], [7.706, 8.482, 12.817], [4.404, 6.062, 22.712], [0.268, 0.818, 23.005], [8.796, 3.051, 20.038], [0.919, 0.842, 16.637], [0.311, 4.165, 16.44], [4.343, 1.041, 19.062], [4.45, 4.407, 19.092], [9.335, 7.813, 24.525], [5.625, 2.655, 18.929], [0.27, 7.814, 23.0], [5.522, 7.812, 23.005], [2.934, 6.062, 24.101], [2.933, 2.564, 24.104], [4.083, 7.812, 24.529], [7.498, 8.404, 16.431], [2.935, 9.561, 24.103], [6.927, 2.563, 22.522], [6.89, 0.813, 24.475], [6.774, 9.517, 20.328], [0.992, 8.148, 16.571], [5.79, 8.017, 13.344], [6.999, 6.931, 14.975], [3.987, 8.302, 17.055], [8.322, 5.831, 15.173], [9.939, 9.643, 20.346], [8.695, 5.443, 19.295], [2.975, 2.448, 13.484], [2.986, 2.585, 18.402], [4.891, 9.622, 19.335], [0.549, 9.585, 14.708], [4.407, 9.671, 16.096], [6.026, 9.367, 15.435], [6.812, 8.477, 18.235], [0.168, 9.748, 16.725], [2.13, 8.1, 14.618], [9.714, 6.158, 14.426], [4.336, 0.56, 17.062], [3.58, 4.666, 13.334], [9.876, 4.192, 19.457], [1.87, 6.121, 15.392], [4.047, 5.051, 17.253], [8.968, 9.667, 16.298], [7.961, 4.097, 15.114]]}, "structure_after_r2SCAN": {"cell_angstrom": [10.5, 10.5, 30.0], "elements": "O O O Si O Si Si Si O O O O O O Si O Si Si O O O O O O Si O Si O O Si Si Si O Si O O O Si Si O O O O O O O O Si O O O Si O Si O O O O O O Si O Si O Si O Si O Si O Si O O O O O O O Hf O O O O O O Hf Hf Hf O Hf O Hf O O Hf O O O O O O O O O O Hf O O Hf O O O O Hf O Hf Hf O O O O Hf O Hf O O Hf O O O Hf Hf O O Hf Hf Hf Hf O Hf Hf O O Hf O Sc O O V Sc O Sc O O O V O O V Sc O O O V O O O O", "tags": "101000111111111001111000110001010101111100111011101011100000001001110000112112112122122211111222121211211222112211112222212112211111212222212221111111111111111111111111", "positions_angstrom": [[3.239, 8.506, 10.659], [4.009, 0.845, 6.066], [1.486, 1.416, 13.248], [4.506, 9.771, 6.181], [3.148, 3.468, 6.533], [2.521, 4.906, 7.13], [3.804, 4.726, 9.938], [9.134, 2.966, 9.565], [1.722, 9.366, 12.535], [9.91, 5.158, 11.35], [9.634, 3.209, 13.114], [8.834, 9.117, 10.402], [2.883, 5.687, 10.84], [7.314, 0.47, 11.911], [6.2, 1.613, 12.265], [4.399, 2.02, 8.426], [7.486, 9.611, 6.372], [4.326, 1.913, 10.045], [4.765, 1.7, 13.051], [3.549, 0.612, 10.623], [4.758, 9.548, 12.568], [7.993, 0.663, 6.231], [10.472, 0.589, 6.615], [8.596, 8.468, 5.958], [4.289, 9.707, 11.064], [7.648, 6.222, 10.336], [9.773, 7.464, 6.514], [3.448, 8.718, 5.47], [9.188, 4.302, 8.643], [0.722, 10.509, 13.23], [3.411, 1.947, 7.128], [8.292, 5.052, 11.19], [0.634, 7.739, 5.624], [10.531, 3.728, 11.86], [2.069, 1.305, 7.786], [9.811, 10.459, 12.451], [1.962, 6.958, 12.667], [8.418, 9.758, 11.91], [2.513, 5.428, 12.364], [8.018, 3.513, 10.631], [2.666, 6.396, 6.422], [0.243, 10.16, 9.011], [5.567, 6.99, 11.799], [3.444, 3.231, 10.469], [1.501, 4.12, 12.444], [9.349, 5.873, 6.441], [5.63, 9.747, 10.121], [1.89, 8.161, 11.462], [0.66, 7.93, 10.473], [8.902, 1.745, 8.509], [5.772, 2.066, 10.739], [9.834, 4.478, 7.154], [5.366, 5.018, 10.098], [8.136, 3.652, 13.559], [10.456, 2.752, 10.54], [1.863, 9.152, 7.31], [10.144, 7.732, 8.091], [6.03, 9.548, 5.599], [9.42, 3.087, 6.349], [0.948, 4.583, 7.303], [9.185, 1.55, 6.909], [3.348, 5.159, 8.487], [6.031, 6.485, 10.377], [7.209, 9.273, 7.935], [2.166, 7.961, 6.195], [7.057, 2.54, 13.312], [10.128, 8.716, 9.472], [7.725, 5.013, 12.731], [1.078, 0.036, 7.671], [4.611, 9.432, 7.778], [5.838, 8.989, 8.733], [5.655, 7.423, 9.121], [0.683, 3.196, 18.696], [5.894, 7.938, 20.805], [1.843, 4.567, 24.45], [3.242, 1.228, 20.442], [10.706, 9.839, 18.367], [4.282, 1.058, 24.5], [1.931, 2.617, 20.339], [3.465, 6.972, 19.555], [1.878, 2.82, 22.493], [3.05, 4.498, 20.328], [1.842, 1.067, 24.446], [7.094, 8.062, 24.451], [0.542, 1.14, 20.859], [5.719, 4.561, 22.977], [0.471, 4.564, 22.974], [8.388, 6.31, 24.074], [0.501, 4.646, 20.857], [7.399, 6.54, 20.397], [2.994, 3.367, 15.354], [4.968, 7.928, 18.784], [8.911, 6.708, 16.719], [4.284, 4.56, 24.501], [5.719, 1.059, 22.978], [9.532, 1.063, 24.502], [4.262, 7.28, 14.559], [1.88, 9.812, 22.492], [0.712, 8.04, 20.826], [9.535, 4.562, 24.5], [0.868, 5.952, 18.608], [5.92, 1.112, 20.84], [9.851, 2.815, 22.684], [8.333, 0.642, 20.019], [6.054, 6.187, 18.884], [8.386, 9.81, 24.076], [9.856, 9.815, 22.687], [4.603, 2.81, 22.687], [7.162, 2.642, 20.427], [6.241, 4.536, 20.815], [7.129, 6.313, 22.491], [9.854, 6.312, 22.681], [3.356, 9.966, 14.945], [3.778, 5.496, 15.283], [8.449, 8.329, 20.474], [0.492, 6.28, 16.689], [8.385, 2.812, 24.077], [4.604, 9.809, 22.684], [7.13, 9.806, 22.494], [7.094, 4.564, 24.447], [1.844, 8.061, 24.444], [1.751, 2.864, 16.845], [1.88, 6.309, 22.488], [1.797, 6.424, 20.35], [7.809, 8.636, 12.864], [4.604, 6.31, 22.684], [0.468, 1.066, 22.977], [8.989, 3.235, 19.936], [1.077, 1.022, 16.568], [0.478, 4.348, 16.424], [4.545, 1.268, 19.026], [4.621, 4.636, 19.059], [9.536, 8.06, 24.497], [5.807, 2.896, 18.905], [0.471, 8.061, 22.972], [5.722, 8.059, 22.977], [3.135, 6.309, 24.073], [3.134, 2.812, 24.076], [4.284, 8.059, 24.501], [7.654, 8.554, 16.404], [3.136, 9.808, 24.075], [7.128, 2.81, 22.494], [7.091, 1.061, 24.447], [6.98, 9.75, 20.3], [1.141, 8.324, 16.518], [5.899, 8.129, 13.338], [7.129, 7.055, 14.969], [4.122, 8.503, 17.06], [8.46, 5.965, 15.154], [10.148, 9.869, 20.304], [8.882, 5.668, 19.299], [3.08, 2.579, 13.443], [3.156, 2.766, 18.369], [5.117, 9.862, 19.291], [0.657, 9.749, 14.664], [4.552, 9.845, 16.076], [6.168, 9.515, 15.423], [6.994, 8.625, 18.208], [0.327, 9.924, 16.678], [2.255, 8.265, 14.58], [9.857, 6.304, 14.409], [4.5, 0.749, 17.024], [3.673, 4.812, 13.296], [10.064, 4.408, 19.413], [2.023, 6.29, 15.363], [4.208, 5.232, 17.215], [9.114, 9.83, 16.316], [8.088, 4.23, 15.102]]}, "run_times": ["melt and quench of 2 cells with the learned potential PET-MAD, 64 runs (168 atoms): 1,994 to 5,073 s each on 4 vCPUs (AMD EPYC, Intel Xeon).", "r²SCAN relaxation, 128 runs (168 atoms): 128 to 999 s each on 16 vCPUs (AMD EPYC, Intel Xeon).", "HSE06 single point, 4 runs (168 atoms): 721 to 1,553 s each on 16 vCPUs (AMD EPYC, Intel Xeon)."]}